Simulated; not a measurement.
{"formula": "NiTiTaO6", "space_group": "P4_2nm", "property": "piezoelectric response", "method": {"name": "r²SCAN+U (U = 2.4 eV on Ni and 1.4 eV on Ti), from the Berry phases and stresses of strained cells, the Born charges and the vibrations at Γ, at 0 K, with those charges from Berry phases, and with the electronic permittivity in HSE06, in its magnetic order and averaged over that order's domains", "program": "dft", "known_error": "In our tests of r²SCAN on three crystals like wurtzite, d₃₃ was 2 to 20% from the measured one, and a soft crystal's coefficients, or those whose electrons' and atoms' parts largely cancel, can be much further off; none of those tests was on a magnet."}, "notes": ["Perturbation theory here doesn't take r²SCAN with spin, so the electronic permittivity, on which k² and g rest in part, is HSE06's. In our tests HSE06's electronic permittivity was 5% below the measured one in MnO, and 7 to 25% below PBEsol+U's in four oxides.", "The coefficients are the independent ones of one structural domain, in Voigt's notation, with x along a and y in the plane of a and b. e is for a held strain, and d for a free crystal. Both change sign in the inverted crystal.", "The values leave out spin–orbit coupling.", "The remaining notes are on the crystal's structure and ground state.", "In our tests on oxides, the gap in r²SCAN with a U missed measured ones by 0.5 eV on average, and was about as often too wide as too narrow.", "r²SCAN+U can choose the wrong magnetic order, or give one to a crystal that really has none."], "caution": "Some of these results are doubtful; see the notes after them.", "structure": {"cell": {"a": 4.649, "c": 8.836}, "sites": [["Ni", "2a", 0, 0, 0], ["Ti", "2a", 0, 0, 0.3337], ["Ta", "2a", 0, 0, 0.665], ["O", "4c", 0.1916, 0.1916, 0.4976], ["O", "4c", 0.1923, 0.1923, 0.1641], ["O", "4c", 0.195, 0.195, 0.8359]], "relaxed_in": "r²SCAN+U (U = 2.4 eV on Ni and 1.4 eV on Ti)", "starting_structure": "a calculated one from the Alexandria database"}, "values": {"largest_longitudinal_e_C_per_m2": 0.13, "largest_longitudinal_d_pC_per_N": 0.6, "largest_shear_d_pC_per_N": 1.4, "size_of_hydrostatic_d_pC_per_N": 0.2, "largest_longitudinal_g_mV_m_per_N": 1.9, "largest_thickness_coupling_k2_percent": 0.0, "largest_shear_thickness_coupling_k2_percent": 0.1, "largest_clamped_film_e31f_C_per_m2": 0.12, "largest_harvesting_figure_GPa": 0.05, "e_C_per_m2": {"e15": 0.1, "e31": -0.08, "e33": 0.13}, "d_pC_per_N": {"d15": 1.4, "d31": -0.3, "d33": 0.5}, "elastic_constants_GPa": {"C11": 254, "C12": 180, "C13": 142, "C33": 456, "C44": 70.3, "C66": 196}}, "ground_state": {"method": "r²SCAN+U", "program": "dft", "energy_above_hull_meV_per_atom": 75, "magnetic_order": "antiferromagnetic"}, "notes_on_the_results": {"notes": ["The longitudinal e is largest in size along c, at +0.13 C/m². Of that, −0.02 comes from the electrons with the atoms held, and +0.15 from the atoms' shifts, to which the vibration at 372 cm⁻¹ (71% Ti and 16% O, by kinetic energy) gives +1.24.", "A plate's most nearly longitudinal thickness vibration has a coupling k² of under 0.1%, however the plate is cut. A shear thickness vibration's k² is up to 0.1%, with the normal along any direction normal to c. Its motion is along (x, y, z) = (0.00, 0.00, 1.00) if the normal lies along x, with an e of 0.10 C/m² in size and a stiffness at zero field of 70.3 GPa. The static permittivity along that normal is 26.7.", "In a film that its substrate holds in the plane, the transverse coefficient e₃₁,f, which is the charge on its faces for a stretch in the plane, is up to 0.12 C/m² in size, with the film's normal along c. With that normal, e₃₁,f is −0.12 C/m² for any stretch in the plane. Of the −0.12, −0.01 comes from the electrons with the atoms held, and −0.11 from the atoms' shifts, to which the vibration at 372 cm⁻¹ (71% Ti and 16% O, by kinetic energy) gives −0.71. The harvesting figure e₃₁,f²/ε is under 0.1 GPa.", "In size, the largest longitudinal d is 0.6 pC/N, along any direction 39° from c. The largest voltage coefficient g of a plate with electrodes on its faces, which is d over the free crystal's permittivity, both along its normal, is 1.9 mV m/N, along any direction 48° from c. The largest shear coefficient of any cut is 1.4 pC/N in size, with the field along any direction normal to c, and the shear in a plane that contains the field. The hydrostatic coefficient, which is the polarisation that an equal pressure on all sides gives, is 0.2 pC/N in size. For a field along the polar axis, in whichever sense gives the larger result, the least of the three principal strain coefficients is −0.4 pC/N. That is no further from zero than its error of 0.8 pC/N, so its sign isn't settled.", "A comparison in PBEsol, with a U of 6.2 eV on Ni, on the crystal relaxed again, gave no result. In PBEsol+U the crystal has no gap, so it screens a steady field completely. That relaxation, and any run in PBEsol with phonons or Berry phases, count in this record's times, but not in its values."]}, "run_times": {"this_property": ["r²SCAN+U finite-difference Γ-point phonons with their ground state (36 atoms, 108 k-points, spin-polarised): 1.9 h on 16 vCPUs (Intel Xeon).", "r²SCAN+U single point with Berry-phase polarisation, 64 runs (36 atoms, spin-polarised): from 67 s (250 k-points) to 5.8 min (160 k-points) on 16 vCPUs, summing to 3.3 h.", "HSE06 single point (36 atoms, 24 k-points, spin-polarised): 71 min on 16 vCPUs (Intel Xeon).", "HSE06 DFPT permittivity and Born charges with their ground state (36 atoms, 24 k-points, further k-points of its own for the field's response, spin-polarised): 49 min on 32 vCPUs (Intel Xeon).", "PBEsol+U single point, 2 runs (36 atoms, 24 k-points, spin-polarised): 43 to 48 s each on 4 vCPUs (Intel Xeon).", "PBEsol+U single point (36 atoms, 224 k-points, spin-polarised): 47 s on 16 vCPUs (AMD EPYC).", "PBEsol+U search for the lowest filling of the orbitals (36 atoms, 8 k-points, spin-polarised, light settings): 67 s on 4 vCPUs (Intel Xeon).", "PBEsol+U relaxation, 2 runs (36 atoms, spin-polarised): 32 s (108 k-points, 2 steps) and 1.8 min (60 k-points, 6 steps) on 16 vCPUs (AMD EPYC).", "PBEsol+U single point with band energies, 2 runs (36 atoms, 224 k-points, spin-polarised): 57 s (bands at 20 k-points) and 4.0 min (bands at 189 k-points) on 16 vCPUs.", "Together these used 130 vCPU-hours."]}}